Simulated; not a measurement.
{"material": "CaSn₃ on ZnO(0001)", "family": "contacts to zinc oxide and gallium oxide", "design": {"semiconductor": "ZnO", "face": "(0001)", "contact": "CaSn3"}, "name": "CaSn₃ on ZnO(0001)", "semiconductor": "ZnO", "semiconductor_face": "(0001)", "contact": "CaSn3", "contact_structure": "relaxed from COD 5910066", "contact_space_group": "Pm-3m", "spin": "none, so any magnetic order is left out", "terminating_element": null, "segregated_element": null, "method": "Periodic cells of alternating semiconductor and contact, each with two interfaces and its own orientation of the contact, which takes the strain. The learned potential PET-MAD chose each cell's endings and arrangement. Our DFT code then relaxed all but the semiconductor's middle in r²SCAN (PAW, 480 eV). A barrier joins r²SCAN's Fermi level to the bulk's HSE06 band edges through the electrostatic potential in that middle, with spin–orbit coupling in the valence edge. It is the named face's, and the interface energy is the mean of that face's and the opposite one's. The interface energy is against the bulk semiconductor and the strained contact, whose strain energy is the learned potential's, at the chemical potentials given, which are in the middle of any range that is left free, and against the pure element for any added atoms. That with no reservoir has each cell at the potentials that favour it least, of those that the two crystals allow. A relaxation has settled once its forces are under 0.12 eV/Å and the next step promises under 0.03 eV, or once they are under 0.35 eV/Å and two steps have gained under 0.03 eV.", "check_against_measurements": {"summary": "This method failed its comparison with measurements on such contacts. Against published electron barriers of 28 contacts on ZnO and β-Ga₂O₃, it was 0.57 eV off (root mean square), and 0.28 eV too low on average. The difference between two contacts was 0.75 eV off, which is worse than the 0.25 eV of predicting none, as it makes barriers vary with the metal far more than measured ones do. Compounds and interface energies are unchecked. That comparison came before the search was made to favour stoichiometric faces, and a rerun of most of its cases was still worse than predicting none. The calculated gaps of ZnO and β-Ga₂O₃ are only 2.50 and 4.19 eV, against a measured 3.35 (as quoted in Allen's thesis, University of Canterbury, 2008) and 4.88 (as quoted by Mock et al., Physical Review B 96, 245205, 2017), so hole barriers are probably too low. So these values are this method's, and aren't known to be a real contact's.", "properties": {}}, "notes": ["on this polar face the barrier is rough, as the potential's slope in the semiconductor's middle is followed in a straight line to the face", "every interface is clean and at 0 K; the search lets the outer 3 to 4 Å of each crystal mix, which for a reactive metal can take up most or all of the contact, as that may be only 11 Å thick", "the search is short and can miss the lowest arrangement, and the barriers have no image lowering or band bending", "the k-mesh is shifted to leave out the zone's centre, so states at a band's very edge aren't sampled; a negative barrier means that the Fermi level lies in the band, and its size is rough", "VASP supplied the band edges' small steps from the k-mesh to the true extrema, and the spin–orbit shift", "in choosing the cells, any more or less O than a stoichiometric face has was priced at whichever end of the semiconductor's range of chemical potentials favours it least", "the search could add or remove outer atoms, so the element that meets the contact needn't be the one that usually ends this face"], "caution": "Some of these results are doubtful; see the notes after them.", "electron_barrier_eV": -0.15, "hole_barrier_eV": 2.65, "hse06_band_gap_eV": 2.5, "interface_energy_J_per_m2": -1.68, "interface_energy_with_no_reservoir_J_per_m2": 0.13, "values_are": "means over the cells", "cells_without_a_result": 0, "barrier_standard_error_eV": 0.27, "barrier_standard_error_is": "from the 0.27 eV by which such a contact's cells usually scatter", "chemical_potentials_against_the_elements_eV": {"Zn": -1.64, "O": -1.64, "Ca": -0.9, "Sn": -0.3}, "cells": [{"contact_face": "(111)", "contact_strains_percent": [-3.3, -3.3], "area_angstrom2": 36.3, "formula": "Ca8O34Sn13Zn31", "electron_barrier_eV": -0.15, "hole_barrier_eV": 2.65, "interface_energy_J_per_m2": -1.68, "rough_electron_barrier_at_the_opposite_face_eV": -0.36, "depth_of_the_deepest_atom_whose_bonding_differs_from_the_bulks_angstrom": 5.2, "k_mesh": [6, 6, 1], "largest_force_eV_per_angstrom": 0.11, "relaxation_settled": true, "thickest_mixed_layer_angstrom": 0.7, "contact_atoms": 21, "contact_atoms_over_3.6_angstrom_from_the_semiconductors": 13, "structure_from_the_learned_potential": {"lattice_angstrom": [[6.478, 0.0, 0.0], [-3.239, 5.61, 0.0], [2.822, -3.633, 37.279]], "species": ["Sn", "Sn", "Sn", "Sn", "Ca", "Ca", "O", "O", "O", "O", "Ca", "Zn", "Zn", "Zn", "O", "O", "O", "O", "Zn", "Zn", "Zn", "Zn", "O", "O", "O", "O", "Zn", "Zn", "Zn", "Zn", "O", "O", "O", "O", "Zn", "Zn", "Zn", "Zn", "O", "O", "O", "O", "Zn", "Zn", "Zn", "Zn", "O", "O", "O", "O", "Zn", "Zn", "Zn", "Zn", "O", "O", "O", "O", "Zn", "Zn", "Zn", "Zn", "Zn", "Zn", "O", "O", "O", "Zn", "O", "Zn", "Ca", "O", "O", "Ca", "Ca", "Sn", "Sn", "Sn", "Ca", "Sn", "Sn", "Sn", "Sn", "Ca", "Sn", "Sn"], "cartesian_positions_angstrom": [[3.66, 1.96, -15.797], [-1.828, 4.891, -15.326], [0.948, 2.954, -15.178], [5.622, 0.732, -14.198], [-0.03, 4.222, -12.478], [3.204, 3.652, -12.616], [4.802, 2.934, -11.168], [1.646, 2.917, -11.162], [3.25, 5.24, -10.962], [-0.003, 5.575, -10.728], [-0.021, 1.691, -10.367], [3.23, 1.877, -10.274], [1.644, 4.619, -10.059], [-1.644, 4.617, -10.038], [3.24, 1.902, -8.304], [-0.001, 1.853, -8.139], [1.624, 4.669, -8.14], [-1.62, 4.67, -8.123], [3.242, 0.04, -7.535], [1.616, 2.779, -7.51], [4.859, 2.777, -7.502], [6.476, 0.005, -7.457], [-0.001, -0.002, -5.515], [4.853, 2.803, -5.551], [0.0, 5.624, -5.574], [1.624, 2.803, -5.556], [1.608, 4.673, -4.895], [3.237, 1.872, -4.886], [-1.609, 4.674, -4.896], [0.0, 1.875, -4.891], [1.619, 4.675, -2.929], [3.239, 1.87, -2.929], [-1.619, 4.675, -2.929], [0.0, 1.87, -2.929], [0.0, 0.0, -2.296], [4.858, 2.805, -2.296], [0.0, 5.61, -2.296], [1.619, 2.805, -2.296], [0.0, 0.0, -0.316], [4.858, 2.805, -0.316], [0.0, 5.61, -0.316], [1.619, 2.805, -0.316], [1.619, 4.675, 0.316], [3.239, 1.87, 0.316], [-1.619, 4.675, 0.316], [0.0, 1.87, 0.316], [1.619, 4.675, 2.296], [3.239, 1.87, 2.296], [-1.619, 4.675, 2.296], [0.0, 1.87, 2.296], [0.0, 0.0, 2.929], [4.858, 2.805, 2.929], [0.0, 5.61, 2.929], [1.619, 2.805, 2.929], [-0.032, -0.026, 4.935], [4.879, 2.826, 4.939], [0.014, 5.621, 4.912], [1.593, 2.804, 4.893], [1.587, 4.653, 5.602], [3.168, 1.848, 5.606], [-1.61, 4.746, 5.521], [0.03, 1.83, 5.521], [4.619, 2.666, 7.308], [2.031, 2.439, 7.857], [1.62, 4.439, 7.592], [-0.033, 1.83, 7.592], [-1.647, 4.627, 7.552], [0.032, 5.106, 8.518], [2.956, 1.446, 9.357], [-0.071, -0.098, 8.194], [-1.376, 2.117, 10.179], [-0.374, 0.09, 10.15], [-0.226, 4.099, 10.251], [1.742, 0.273, 10.828], [1.624, 4.349, 11.397], [3.603, 1.395, 13.265], [0.261, 1.802, 13.454], [-1.744, 4.173, 13.598], [1.892, 0.685, 16.303], [-1.416, 0.648, 15.775], [0.262, 3.511, 15.945], [-3.171, 3.548, 16.145], [1.798, 2.137, 19.316], [-1.421, 2.457, 18.812], [0.066, -0.407, 18.801], [3.583, -0.493, 19.21]]}, "structure_relaxed_in_r2scan": {"lattice_angstrom": [[6.478, 0.0, 0.0], [-3.239, 5.61, 0.0], [2.852, -3.693, 37.308]], "species": ["Sn", "Sn", "Sn", "Sn", "Ca", "Ca", "O", "O", "O", "O", "Ca", "Zn", "Zn", "Zn", "O", "O", "O", "O", "Zn", "Zn", "Zn", "Zn", "O", "O", "O", "O", "Zn", "Zn", "Zn", "Zn", "O", "O", "O", "O", "Zn", "Zn", "Zn", "Zn", "O", "O", "O", "O", "Zn", "Zn", "Zn", "Zn", "O", "O", "O", "O", "Zn", "Zn", "Zn", "Zn", "O", "O", "O", "O", "Zn", "Zn", "Zn", "Zn", "Zn", "Zn", "O", "O", "O", "Zn", "O", "Zn", "Ca", "O", "O", "Ca", "Ca", "Sn", "Sn", "Sn", "Ca", "Sn", "Sn", "Sn", "Sn", "Ca", "Sn", "Sn"], "cartesian_positions_angstrom": [[3.556, 1.831, -15.754], [-1.921, 4.967, -15.451], [0.834, 2.898, -15.218], [5.588, 0.862, -14.027], [-0.02, 4.321, -12.518], [3.218, 3.633, -12.631], [4.791, 2.962, -11.117], [1.668, 2.942, -11.149], [3.268, 5.244, -10.931], [-0.003, 5.586, -10.688], [-0.011, 1.71, -10.422], [3.243, 1.898, -10.275], [1.657, 4.632, -10.061], [-1.638, 4.625, -10.012], [3.24, 1.9, -8.283], [0.0, 1.846, -8.154], [1.625, 4.661, -8.126], [-1.612, 4.662, -8.085], [3.25, 0.04, -7.543], [1.613, 2.773, -7.516], [4.868, 2.768, -7.506], [6.478, 0.002, -7.468], [0.0, -0.007, -5.512], [4.856, 2.796, -5.542], [0.004, 5.62, -5.567], [1.624, 2.798, -5.55], [1.61, 4.67, -4.904], [3.238, 1.868, -4.894], [-1.607, 4.671, -4.907], [0.002, 1.869, -4.899], [1.619, 4.675, -2.929], [3.239, 1.87, -2.929], [-1.619, 4.675, -2.929], [0.0, 1.87, -2.929], [0.0, 0.0, -2.296], [4.858, 2.805, -2.296], [0.0, 5.61, -2.296], [1.619, 2.805, -2.296], [0.0, 0.0, -0.316], [4.858, 2.805, -0.316], [0.0, 5.61, -0.316], [1.619, 2.805, -0.316], [1.619, 4.675, 0.316], [3.239, 1.87, 0.316], [-1.619, 4.675, 0.316], [0.0, 1.87, 0.316], [1.619, 4.675, 2.296], [3.239, 1.87, 2.296], [-1.619, 4.675, 2.296], [0.0, 1.87, 2.296], [0.0, 0.0, 2.929], [4.858, 2.805, 2.929], [0.0, 5.61, 2.929], [1.619, 2.805, 2.929], [-0.02, -0.024, 4.926], [4.901, 2.832, 4.915], [0.017, 5.631, 4.908], [1.608, 2.79, 4.885], [1.596, 4.65, 5.588], [3.203, 1.862, 5.615], [-1.602, 4.735, 5.542], [0.029, 1.835, 5.536], [4.616, 2.651, 7.381], [1.998, 2.448, 7.883], [1.631, 4.44, 7.561], [-0.019, 1.834, 7.596], [-1.636, 4.614, 7.563], [0.069, 5.114, 8.518], [3.045, 1.476, 9.313], [-0.07, -0.104, 8.201], [-1.306, 2.142, 10.299], [-0.351, 0.083, 10.135], [-0.163, 4.136, 10.238], [1.771, 0.314, 10.804], [1.667, 4.354, 11.463], [3.533, 1.542, 13.329], [0.256, 1.584, 13.434], [-1.645, 4.257, 13.512], [1.648, 0.626, 16.444], [-1.574, 0.538, 15.805], [0.201, 3.549, 15.792], [-3.244, 3.426, 15.932], [1.722, 2.412, 19.254], [-1.536, 2.52, 18.59], [0.111, -0.205, 19.202], [3.487, -0.412, 19.174]]}}], "notes_on_the_results": {"notes": ["in cell 1 the two interfaces together hold much more O than the semiconductor's formula gives, as the search could add and remove atoms; a real contact with less O to draw on could have another barrier", "at electron barriers under 0.37 eV the Fermi level is inside r²SCAN's own conduction band, whose electrons may hold the barrier up", "a negative interface energy may mean that the two crystals gain by reacting, or may come from where a free chemical potential was put in its range. The barrier is that of the arrangements found, and another search could give a different one", "the search could add or remove atoms at the chemical potentials given, as if from a reservoir, and the interface energy includes what that gained; had the two crystals been their only source, with pure elements left over, the same cells would give 0.13 J/m², or less if those elements reacted in turn"]}, "run_times": ["structure search with the learned potential PET-MAD (86 atoms): 405 s on 16 vCPUs (AMD EPYC).", "r²SCAN relaxation in our DFT code (86 atoms): 101 s on 16 vCPUs (Intel Xeon).", "r²SCAN single point in our DFT code (86 atoms): 722 s on 16 vCPUs (Intel Xeon)."]}